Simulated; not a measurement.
{"formula": "Rb2KBiF6", "space_group": "Fm-3m", "property": "dielectric response", "method": {"name": "r²SCAN perturbation theory, at 0 K", "program": "dft", "known_error": "In our tests of r²SCAN on salts of Pb or Bi, without spin–orbit coupling, no electronic permittivity under 10 was compared with a measurement."}, "notes": ["The indices and the reflectance, at normal incidence, hold well below the gap and above the vibrations, and the polarisability is by Clausius and Mossotti's relation.", "Tensors have x along a and y in the plane of a and b, and a Born tensor is that of the atom at its site's listed position, with a row for each direction of the field.", "The listed frequencies are harmonic, at Γ and transverse, with each degenerate set given once, and a negative one is imaginary. Stability away from Γ wasn't calculated.", "The remaining notes are on the crystal's structure and ground state.", "A real form can lie above another if it is made at high pressure or temperature. DFT can also misrank two forms, as r²SCAN puts rutile above anatase, and hcp Co above bcc.", "Without spin–orbit coupling, the gap in r²SCAN of a compound of Pb, Bi or Po can be far wider than the real one, as it is in PbTe and Bi₂Te₃.", "With spin–orbit coupling a gap in r²SCAN is usually too narrow, so it needn't be nearer the real one than the gap without."], "values": {"static_permittivity": null, "electronic_permittivity": 2.14, "ionic_permittivity": null, "refractive_index": 1.46, "principal_refractive_indices": [1.463, 1.463, 1.463], "birefringence": 0.0, "reflectance_below_the_gap": 0.035, "electronic_polarisability_Å3_per_formula_unit": 14.0, "static_permittivity_tensor": null, "electronic_permittivity_tensor": [[2.14, 0, 0], [0, 2.14, 0], [0, 0, 2.14]], "born_charges_e": [{"site": "Rb", "mean": 1.2}, {"site": "K", "mean": 1.27}, {"site": "Bi", "mean": 3.58}, {"site": "F", "mean": -1.21, "tensor": [[-2.14, 0, 0], [0, -0.74, 0], [0, 0, -0.74]]}], "infrared_active_frequencies_cm-1": [-67, 81, 188, 331], "permittivity_that_each_adds": null, "other_optical_frequencies_cm-1": [-95, -39, -34, 149, 394, 483], "highest_polar_longitudinal_frequency_cm-1": 425}, "structure": {"cell": {"a": 9.486}, "sites": [["Rb", "8c", 0.25, 0.25, 0.25], ["K", "4a", 0, 0, 0], ["Bi", "4b", 0.5, 0.5, 0.5], ["F", "24e", 0.2633, 0, 0]], "relaxed_in": "r²SCAN", "starting_structure": "a measured one from the Crystallography Open Database"}, "ground_state": {"method": "r²SCAN", "program": "dft", "energy_above_hull_meV_per_atom": 50, "magnetic_order": "none"}, "notes_on_the_results": {"notes": ["The static permittivity is too unsure to count as a result. A vibration at Γ is imaginary, at 95i cm⁻¹, so in r²SCAN the crystal would distort, unless zero-point motion or heat holds it. The ions' response holds only at a minimum. Moving the atoms along the vibration at 95i cm⁻¹ would lower the space group to I4/m, R-3 or C2/m, or further, depending on how its components are combined. From the electrons and the real vibrations alone, the static permittivity would be 3.50. That leaves out a polar vibration that came out imaginary or at zero, so a real crystal's value may be far higher for a field along that vibration's dipole.", "The lowest optical vibration's kinetic energy is 100% F, and the highest one's 100% F.", "The structure's symmetry forbids piezoelectricity.", "The remaining notes are on the crystal's structure and ground state.", "Another structure of this formula, one from Alexandria in space group P2_1/c, lies 43 meV per atom below the crystal."]}, "run_times": {"this_property": ["r²SCAN DFPT Γ-point phonons, permittivity and Born charges with their ground state (10 atoms, 4×4×4 k-mesh, further k-points of its own for the field's response): 17 s on 16 vCPUs (AMD EPYC)."]}}